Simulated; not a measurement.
{"formula": "Tl4La3YS8", "space_group": "R-3m", "property": "refractive index and optical absorption", "method": {"name": "r²SCAN+rVV10 by independent particles, moved to HSE06's gap, without excitons, local fields, phonons or spin–orbit coupling", "program": "dft", "known_error": "In our tests on 54 crystals with direct gaps over 1.2 eV, it missed the refractive index measured below the gap by 3% on average, while Abbe numbers were about a quarter too high, and absorption near the edge was often only half the measured."}, "notes": ["If p, d or f levels of Tl form a band edge, spin–orbit coupling mixes them, which can brighten a weak or forbidden transition, though not one that parity forbids, and can shrink the spread between polarisations. r²SCAN+rVV10 misplaces the f levels of La, so the transitions from or to them are unreliable.", "The onsets share the error of HSE06's gap. In our tests on 150 semiconductors to which it gave 1 to 4 eV, HSE06 missed the measured gap by 0.3 eV on average, and was up to about 1 eV too narrow in ionic ones.", "Coordinates of k are in the reciprocal axes of the conventional cell.", "The remaining notes are on the crystal's structure and ground state.", "The gap in r²SCAN+rVV10 is typically 20 to 30% too narrow, by our tests."], "values": {"refractive_index_at_long_wavelengths": 2.55, "electronic_permittivity": 6.51, "refractive_index_at_589_nm": 2.74, "refractive_index_at_589_nm_by_polarisation": {"across c": 2.72, "along c": 2.76}, "birefringence_at_long_wavelengths": 0.024, "birefringence_at_589_nm": 0.032, "abbe_number": null, "onset_of_direct_absorption_at_1_per_μm_eV": 3.15, "onset_above_band_gap_eV": 0.8, "onset_of_direct_absorption_at_10_per_μm_eV": 3.77, "direct_absorption_at_589_nm_per_μm": 0, "efficiency_of_an_ideal_solar_cell_0.5_μm_thick_by_direct_absorption_percent": 2.7}, "structure": {"cell": {"a": 8.378, "c": 22.166}, "sites": [["Tl", "3a", 0, 0, 0], ["Tl", "9e", 0.5, 0, 0], ["La", "9d", 0.5, 0, 0.5], ["Y", "3b", 0, 0, 0.5], ["S", "6c", 0, 0, 0.2366], ["S", "18h", 0.1608, 0.8392, 0.5683]], "relaxed_in": "r²SCAN+rVV10", "starting_structure": "a calculated one from the Alexandria database"}, "ground_state": {"method": "r²SCAN+rVV10", "program": "dft", "energy_above_hull_meV_per_atom": 17, "magnetic_order": "none"}, "notes_on_the_results": {"notes": ["Every transition is moved up by 0.36 eV, which makes the least direct gap 2.46 eV, as in HSE06. The band gap in HSE06 is 2.35 eV, and without phonons nothing is absorbed between the two. The calculated cell is nearly 4 copies of a smaller one, whose bands it folds together, so the least direct gap here may be an indirect gap of that smaller cell.", "The transition across r²SCAN+rVV10's least direct gap, at the zone-boundary point k = (0, 0, 1.5) in this cell's folded zone, is weak: its Kane energy 2|p|²/m is 0.03 eV, as a mean over polarisations (0.00 across c and 0.10 along c). The first transition at that point whose mean Kane energy is 1 eV or more lies 1.13 eV higher.", "Direct absorption that is under 1 per μm, but can still matter in a thick piece, begins at the least direct gap of 2.46 eV.", "Some polarisation reaches 1 per μm at 3.07 eV, and at 3.40 eV all of them do, a spread of 0.34 eV. By axis, it is first reached at 3.40 eV across c and 3.07 eV along c.", "Up to 9 eV, the mean ε₂, smoothed by 0.1 eV, has a peak of 13 at 4.7 eV.", "The mean index rises by 0.1599 from 656 to 486 nm, for an Abbe number of 10.9, which doesn't count, since the crystal absorbs at or near those wavelengths.", "Sunlight (AM1.5G) offers 8.2 mA/cm² above the band gap of 2.35 eV, of which a film 500 nm thick on a mirror, with no reflection at its front, absorbs 1.5 by direct transitions. With only the radiative loss of a perfect absorber with that gap, a film's efficiency would be 2.7%."]}, "run_times": {"this_property": ["HSE06 single point with band energies (16 atoms, 25 k-points, bands at 3 k-points): 18 s on 16 vCPUs (AMD EPYC).", "r²SCAN+rVV10 single point with independent-particle optics (16 atoms, 50 k-points, 193 bands, k·p interpolation between the k-points): 2.4 min on 4 vCPUs (Intel Xeon).", "r²SCAN+rVV10 single point with independent-particle optics (16 atoms, 50 k-points, 1 k-point for the optics, 71 empty bands): 57 s on 4 vCPUs (Intel Xeon).", "Together these used 18 vCPU-minutes."]}}